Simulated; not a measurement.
{"formula": "K", "space_group": "Im-3m", "property": "relaxed structure and ground state", "method": {"name": "vdW-DF-cx", "program": "VASP 6.6.1", "in_general": "The crystal is relaxed with density functional theory in VASP, a plane-wave PAW code, using vdW-DF-cx, a nonlocal van der Waals functional, with spin. DFT starts from a learned potential's guess (PET-MAD or PET-OMat) where that lies near the starting structure, and from the starting structure too where the guess goes far. A few collinear magnetic orders are tried wherever a moment survives, and the relaxation keeps the starting symmetry unless such an order lowers it. All this is at 0 K, for perfectly ordered crystals, without zero-point energy, spin–orbit coupling or a Hubbard U. VASP gives the energies, forces and stresses, and our own optimiser moves the atoms and the cell, with the stress corrected for the finite cutoff."}, "values": {"volume_Å3_per_atom": 74.24, "density_g_per_cm3": 0.87, "formation_energy_eV_per_atom": 0.0, "band_gap_eV": 0.0, "magnetic_order": "none"}, "structure": {"cell": {"a": 5.295}, "sites": [["K", "2a", 0, 0, 0]], "relaxed_in": "vdW-DF-cx", "starting_structure": "a measured one from the Crystallography Open Database", "before_relaxation": {"space_group": "Im-3m", "cell": {"a": 5.247}, "sites": [["K", "2a", 0, 0, 0]]}}, "measured": ["Measured at 78 K: a = 5.247 Å (Barrett, Acta Crystallographica, 1956; COD 9011007). The relaxed volume is 2.8% larger."], "notes_on_the_results": {"notes": ["Relaxed K: space group Im-3m, 1 atom in the primitive cell, 74.24 Å³ per atom, 0.87 g/cm³", "Neighbours: K has 8 K at 4.59 Å [cube].", "Formation energy: 0.000 eV per atom, from bcc K (space group Im-3m).", "Magnetism: no moments survive from a start with parallel spins. The first, coarse run had moments, which died in the relaxation.", "Band gap (vdW-DF-cx): none, so it is a metal. The density of states at the Fermi level, averaged over about 0.1 eV, is 0.76 per eV per atom."]}, "run_times": {"this_calculation": ["VASP, vdW-DF-cx single point (1 atom, 4×4×4 k-mesh, spin-polarised, light settings): 1.8 min on 16 vCPUs (AMD EPYC).", "The learned potential PET-OMat, finite-difference Hessian to precondition DFT's relaxation, 3 runs (1 atom): 6 to 10 s each on 4 vCPUs, summing to 24 s.", "VASP, vdW-DF-cx relaxation, 3 runs (1 atom, 3 steps): from 37 s to 50 s (both of those: 9×9×9 k-mesh, spin-polarised) on 16 vCPUs, summing to 2.2 min.", "VASP, vdW-DF-cx single point with band energies (1 atom, 9×9×9 k-mesh, bands at 72 k-points): 17 s on 16 vCPUs (AMD EPYC).", "Together these used 70 vCPU-minutes."]}}